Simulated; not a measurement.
{"formula": "FeCo5Al4", "space_group": "P4/mmm", "property": "magnetic moments under pressure", "method": {"name": "r²SCAN, from cells of slightly less and more volume with the shape and atoms relaxed, at 0 K", "program": "dft", "known_error": "In our tests of r²SCAN on three strongly magnetic metals, the net moment's fall with pressure was within 12% of the measured one in two of them, but three times too small in YFe₂, and in 29 crystals whose d ln m/d ln V was 1 or more, another meta-GGA found no magnetic order in half, and typically differed by a factor of two in the rest."}, "notes": ["The remaining notes are on the crystal's structure and ground state.", "r²SCAN puts the magnetic metals Cr, Fe and Co too low in energy beside many of their compounds, so one that has been made can seem unstable, most of all where that element is among its competing phases.", "r²SCAN can give a metal moments that are too large, or that the real one lacks, and can choose the wrong order."], "caution": "Some of these results are doubtful; see the notes after them.", "values": {"log_moment_slope_with_log_volume": 1.13, "hydrostatic_bulk_modulus_GPa": 190}, "structure": {"cell": {"a": 2.829, "c": 14.227}, "sites": [["Fe", "1a", 0, 0, 0], ["Co", "1d", 0.5, 0.5, 0.5], ["Co", "2h", 0.5, 0.5, 0.0969], ["Co", "2h", 0.5, 0.5, 0.301], ["Al", "2g", 0, 0, 0.1998], ["Al", "2g", 0, 0, 0.4007]], "relaxed_in": "r²SCAN", "starting_structure": "a calculated one from the Alexandria database"}, "ground_state": {"method": "r²SCAN", "program": "dft", "energy_above_hull_meV_per_atom": 16, "magnetic_order": "ferromagnetic"}, "notes_on_the_results": {"notes": ["With 2% less and more volume (steps of 0.02 in ln V), and the shape and atoms relaxed, in the same magnetic order, the pressure changes by +3.96 and −3.62 GPa, which is a bulk modulus of 190 GPa. Each 1% of volume changes a by 0.34% and c by 0.31%.", "The integral of the spin density's size, which is 0.77 μB per atom, changes by −2.20% when squeezed and by +2.30% when stretched, so d ln m/d ln V is 1.13. The net moment changes by −0.031 and +0.032 μB per formula unit.", "Its elastic constants didn't settle whether the structure is mechanically stable, and these results are for it with its symmetry kept."]}, "run_times": {"this_property": ["r²SCAN relaxation in a fixed cell, 7 runs (10 atoms, 864 k-points, spin-polarised): from 11 s (2 steps) to 33 s (3 steps) on 16 vCPUs (AMD EPYC), summing to 2.3 min."]}}